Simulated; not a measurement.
{"formula": "SrNi2Ga2", "space_group": "I4/mmm", "property": "relaxed structure and formation energy", "method": {"name": "r²SCAN", "program": "dft", "known_error": "On alloys and other crystals with few anions or none in our tests, it missed measured formation enthalpies by 0.05 eV per atom and volumes by 1.5% on average. Its competing phases and elements may have used any of our builds. Put on one zero, their energies agreed within 0.13 meV per atom in nine of ten, but about one magnetic run in fifty ended in another state."}, "notes": ["A learned potential took the relaxation's first steps, and DFT finished it. No distortion of lower symmetry was looked for, except any that an order of spins or orbitals brings, so the crystal may be unstable against one.", "The hull is built from a list of measured and predicted phases of these elements, in the same method. Most of those were relaxed by a learned potential and then loosely by DFT, which in a few left the potential's cell as it was.", "In our tests the cohesive energies of 22 transition metals missed by 0.4 eV per atom on average, and a compound carries its elements' errors in proportion.", "The states at the Fermi level are averaged over about 0.1 eV.", "The formation energy is relative to fcc Sr (ferromagnetic in r²SCAN, unlike the real metal; the moments lower that metal by about 8 meV per Sr atom), ferromagnetic fcc Ni and α-Ga."], "values": {"formation_energy_eV_per_atom": -0.395, "energy_above_hull_meV_per_atom": 49, "cohesive_energy_eV_per_atom": 3.75, "band_gap_eV": 0.0, "states_at_fermi_level_per_eV_per_atom": 0.68, "unenhanced_sommerfeld_coefficient_mJ_per_K2_per_mol_of_atoms": 1.61, "density_g_per_cm3": 6.3, "volume_Å3_per_atom": 18.17, "magnetic_order": "none", "dimensions_of_bonding": 3, "is_polar": false, "nearest_neighbours_Å": {"Ni–Ga": 2.36, "Sr–Ga": 3.3}, "neighbours": {"Sr": "8 Ga at 3.30 Å and 8 Ni at 3.36 Å", "Ni": "4 Ga at 2.36 Å, 4 Ni at 2.94 Å and 4 Sr at 3.36 Å", "Ga": "4 Ni at 2.36 Å, 1 Ga at 3.02 Å and 4 Sr at 3.30 Å"}, "lowest_mixture_of_other_formulas": [{"formula": "SrNi3Ga2", "space_group": "P6/mmm", "share_of_atoms": 0.45, "formation_energy_eV_per_atom": -0.39, "structure_is_from": "OQMD"}, {"formula": "SrNi2Ga3", "space_group": "Cmcm", "share_of_atoms": 0.3, "formation_energy_eV_per_atom": -0.506, "structure_is_by_analogy": true}, {"formula": "Sr3Ni3Ga4", "space_group": "R3m", "share_of_atoms": 0.25, "formation_energy_eV_per_atom": -0.466, "structure_is_from": "OQMD"}], "energy_above_that_mixture_meV_per_atom": 49}, "structure": {"cell": {"a": 4.151, "c": 10.547}, "sites": [["Sr", "2a", 0, 0, 0], ["Ni", "4d", 0, 0.5, 0.25], ["Ga", "4e", 0, 0, 0.357]], "relaxed_in": "r²SCAN", "before_relaxation": {"source": "a calculated one from the Open Quantum Materials Database", "space_group": "I4/mmm", "cell": {"a": 4.213, "c": 10.466}, "sites": [["Sr", "2a", 0, 0, 0], ["Ni", "4d", 0, 0.5, 0.25], ["Ga", "4e", 0, 0, 0.3588]]}}, "notes_on_the_results": {"notes": ["Another structure of this formula, one from Alexandria in space group Fddd, lies 18 meV per atom below the crystal. That structure has a formation energy of −0.413 eV per atom and 18.6 Å³ per atom, and is listed with 10 atoms in its primitive cell. On its own mesh of k-points, that structure's gap is zero in r²SCAN.", "No lower state came from starting with parallel or opposed spins."]}, "run_times": {"relaxation_and_ground_state": ["The learned potential PET-OMat, first guess at the structure, which DFT may not use (5 atoms): 6 s on 4 vCPUs (AMD EPYC).", "r²SCAN single point, 12 runs: from 4 s (5 atoms, 400 k-points, light settings) to 13 s (10 atoms, 196 k-points, spin-polarised, light settings) on 4 vCPUs, summing to 96 s.", "r²SCAN relaxation, 2 runs (5 atoms, 5 steps): 7 s (400 k-points) and 14 s (972 k-points) on 4 vCPUs.", "r²SCAN single point with band energies (5 atoms, 512 k-points, bands at 210 k-points): 14 s on 4 vCPUs (Intel Xeon).", "Together these used 9.1 vCPU-minutes."]}}